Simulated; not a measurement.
{"formula": "C6H4IN3", "space_group": "P2_1/c", "property": "spin–orbit splittings at the band edges", "method": {"name": "r²SCAN with spin–orbit coupling", "program": "dft", "known_error": "In our tests on 11 semiconductors with no atom heavier than tellurium, r²SCAN's split-off energies were typically 5% under the measured ones (in Carrier and Wei, arXiv:cond-mat/0403409), while its gaps are usually too narrow, and its spin splittings have had only one test against measurement (Sakano et al., arXiv:1205.3005)."}, "notes": ["The bands, and so the gap, were made self-consistent with spin–orbit coupling, with no atom moved.", "The crystal has an inversion, which with time reversal keeps every level twofold, so no band's spins are split.", "Coordinates of k are in the reciprocal axes of the conventional cell.", "The remaining notes are on the crystal's structure and ground state.", "In a crystal of molecules, the gap in r²SCAN+rVV10 was typically 35 to 45% narrower than by G₀W₀ in our tests."], "structure": {"cell": {"a": 6.475, "b": 13.359, "c": 7.592, "beta": 92.64}, "sites": [["C", "4e", 0.0337, 0.1498, 0.1197], ["C", "4e", 0.0494, 0.651, 0.9436], ["C", "4e", 0.1394, 0.1766, 0.632], ["C", "4e", 0.139, 0.0623, 0.1675], ["C", "4e", 0.1609, 0.6766, 0.4545], ["C", "4e", 0.1999, 0.7244, 0.9888], ["H", "4e", 0.0843, 0.573, 0.9683], ["H", "4e", 0.0857, 0.514, 0.6603], ["H", "4e", 0.2764, 0.6195, 0.4824], ["H", "4e", 0.3469, 0.7018, 0.05], ["N", "4e", 0.1787, 0.2239, 0.1589], ["N", "4e", 0.3303, 0.0865, 0.2273], ["N", "4e", 0.3589, 0.1838, 0.2248], ["I", "4e", 0.3663, 0.0709, 0.7032]], "relaxed_in": "r²SCAN+rVV10", "starting_structure": "a measured one from the Crystallography Open Database"}, "values": {"r²SCAN_gap_without_the_coupling_eV": 3.0, "r²SCAN_gap_with_the_coupling_eV": 2.99, "valence_top_at": "near k = (0.04, 0, 0.33)", "conduction_bottom_at": "zone-boundary point k = (0.5, 0, 0)", "valence_spin_splitting_meV": 0, "valence_spin_splitting_coefficient_α_eV_Å": 0, "conduction_spin_splitting_meV": 0, "conduction_spin_splitting_coefficient_α_eV_Å": 0}, "ground_state": {"method": "r²SCAN+rVV10", "program": "dft", "energy_above_hull_meV_per_atom": 394, "magnetic_order": "none"}, "notes_on_the_results": {"notes": ["Without the coupling, neither edge is a threefold level that lies clear of the other bands, so no split-off energy is given."]}, "run_times": {"this_property": ["r²SCAN single point, 2 runs (56 atoms): 8 s (18 k-points) and 13 s (60 k-points) on 16 vCPUs (AMD EPYC).", "r²SCAN single point with band energies, 3 runs (56 atoms, 18 k-points): from 11 s (bands at 32 k-points) to 14 s (bands at 20 k-points) on 16 vCPUs (AMD EPYC), summing to 38 s.", "r²SCAN+SOC single point with band energies (56 atoms, 18 k-points, with a search for the band edges over many further k-points): 29 s on 16 vCPUs (AMD EPYC).", "Together these used 23 vCPU-minutes."]}}